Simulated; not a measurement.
{"formula": "HfV2Fe9", "space_group": "R-3m", "property": "electric field gradients and quadrupole couplings", "method": {"name": "r²SCAN", "program": "dft", "known_error": "In our tests on 74 crystals, none a known magnet or with a U, 83 quadrupole couplings lay typically 10% from the measured ones, but small ones can be far off, and in four salts with nearly degenerate d orbitals Fe's Mössbauer splittings were mostly 1.6 to 3 times too large."}, "notes": ["The gradients are for atoms at rest. Vzz is the tensor's principal value of largest size. A coupling is the size of eQVzz/h, for the isotope's tabulated quadrupole moment Q (Stone, IAEA, INDC(NDS)-0833, 2021). A site's number counts its element's sites in the structure's order.", "Spin–orbit coupling is left out, which can move the gradients at and beside Hf. In our tests it moved some heavy elements' by next to nothing, and Bi's in Bi₂Se₃ by over half.", "At Hf, Fe1, Fe2 and Fe3, a coarser mesh of k-points may change the gradient by up to a quarter, or by 0.04 × 10²¹ V/m² where it is small.", "The gradients are those of the magnetic state, whose order, uneven filling of the orbitals or slight distortion can give a site a gradient or an asymmetry that the structure's symmetry forbids. Where it makes a site's atoms differ, the largest is given. An NQR line leaves out the hyperfine field of that order, which would split it.", "The remaining notes are on the crystal's structure and ground state.", "r²SCAN puts the magnetic metals Cr, Fe and Co too low in energy beside many of their compounds, so one that has been made can seem unstable, most of all where that element is among its competing phases.", "r²SCAN can give a metal moments that are too large, or that the real one lacks, and can choose the wrong order."], "values": {"sites": {"Hf": {"Vzz_1e21_V_per_m2": 20.6, "asymmetry": 0.0, "isotope": "177Hf", "quadrupole_coupling_size_MHz": 1682, "highest_NQR_line_MHz": 360}, "V": {"Vzz_1e21_V_per_m2": 1.17, "asymmetry": 0.0, "Vzz_axis": "along c", "isotope": "51V", "quadrupole_coupling_size_MHz": 1.47, "highest_NQR_line_MHz": 0.314}, "Fe1": {"Vzz_1e21_V_per_m2": -8.51, "asymmetry": 0.0}, "Fe2": {"Vzz_1e21_V_per_m2": -5.67, "asymmetry": 0.0}, "Fe3": {"Vzz_1e21_V_per_m2": -7.02, "asymmetry": 0.41}}}, "structure": {"cell": {"a": 4.844, "c": 23.366}, "sites": [["Hf", "3a", 0, 0, 0], ["V", "6c", 0, 0, 0.143], ["Fe", "3b", 0, 0, 0.5], ["Fe", "6c", 0, 0, 0.3329], ["Fe", "18h", 0.1659, 0.8341, 0.2475]], "relaxed_in": "r²SCAN", "starting_structure": "a calculated one from the Alexandria database"}, "ground_state": {"method": "r²SCAN", "program": "dft", "energy_above_hull_meV_per_atom": 119, "magnetic_order": "ferrimagnetic"}, "notes_on_the_results": {"notes": ["By Löwdin's projections, V's d orbitals hold 3.83 electrons, and dxy + dx²−y² − (dxz + dyz)/2 − dz² is +0.06, with z along the axis of Vzz. These counts move charge from anions to cations, so they compare only between sites with like neighbours, and to about 0.03 electron. A positive imbalance makes Vzz more positive, but uneven p orbitals, which aren't counted, often outweigh it."]}, "run_times": {"this_property": ["r²SCAN single point with electric field gradients, 2 runs (12 atoms, spin-polarised): 41 s (675 k-points) and 71 s (1,323 k-points) on 16 vCPUs (Intel Xeon).", "r²SCAN single point (12 atoms, 675 k-points, spin-polarised): 50 s on 16 vCPUs (Intel Xeon).", "Together these used 43 vCPU-minutes."]}}